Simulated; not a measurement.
{"formula": "AgRuTeO6", "space_group": "P-31c", "property": "electric field gradients and quadrupole couplings", "method": {"name": "r²SCAN", "program": "dft", "known_error": "In our tests on 74 crystals, none a known magnet or with a U, 83 quadrupole couplings lay typically 10% from the measured ones, but small ones can be far off, and in four salts with nearly degenerate d orbitals Fe's Mössbauer splittings were mostly 1.6 to 3 times too large."}, "notes": ["The gradients are for atoms at rest. Vzz is the tensor's principal value of largest size. A coupling is the size of eQVzz/h, for the isotope's tabulated quadrupole moment Q (Stone, IAEA, INDC(NDS)-0833, 2021).", "Spin–orbit coupling is left out, which can move the gradients at and beside Te. In our tests it moved some heavy elements' by next to nothing, and Bi's in Bi₂Se₃ by over half.", "The gradients are those of the magnetic state, whose order, uneven filling of the orbitals or slight distortion can give a site a gradient or an asymmetry that the structure's symmetry forbids. Where it makes a site's atoms differ, the largest is given. An NQR line leaves out the hyperfine field of that order, which would split it.", "The remaining notes are on the crystal's structure and ground state.", "The magnetic orders were compared without spin–orbit coupling, which is strong on Ru, and can change which is lowest.", "r²SCAN can choose the wrong magnetic order, or give one to a crystal that really has none."], "caution": "Some of these results are doubtful; see the notes after them.", "values": {"sites": {"Ag": {"Vzz_1e21_V_per_m2": 0.58, "asymmetry": 0.59}, "Ru": {"Vzz_1e21_V_per_m2": 3.6, "asymmetry": 0.07, "isotope": "101Ru", "quadrupole_coupling_size_MHz": 40.1, "highest_NQR_line_MHz": 12.0}, "Te": {"Vzz_1e21_V_per_m2": 5.12, "asymmetry": 0.05}, "O": {"Vzz_1e21_V_per_m2": -9.18, "asymmetry": 0.82, "isotope": "17O", "quadrupole_coupling_size_MHz": 5.68, "highest_NQR_line_MHz": 1.55}}}, "structure": {"cell": {"a": 5.192, "c": 10.003}, "sites": [["Ag", "2b", 0, 0, 0], ["Ru", "2c", "1/3", "2/3", 0.25], ["Te", "2d", "2/3", "1/3", 0.25], ["O", "12i", -0.0016, 0.372, 0.1432]], "relaxed_in": "r²SCAN", "starting_structure": "a calculated one from the Alexandria database"}, "ground_state": {"method": "r²SCAN", "program": "dft", "energy_above_hull_meV_per_atom": 0, "magnetic_order": "antiferromagnetic"}, "notes_on_the_results": {"notes": ["By Löwdin's projections, O's p orbital along the axis of Vzz holds 1.79 electrons, and the two across it 1.58 each on average. These counts move charge from anions to cations, so they compare only between sites with like neighbours, and to about 0.03 electron. In our tests such counts followed large changes of a gradient, but not always those of about 10%.", "Where the asymmetry is near 1, Vzz's sign and axis say little.", "The remaining notes are on the crystal's structure and ground state.", "A non-collinear magnetic order, of which none was calculated, is likely to be lower.", "In its magnetic order, a distortion shifts atoms by up to 0.02 Å, which is averaged out in the structure that is given.", "The ground state's band edges weren't searched for again with spin–orbit coupling, so its gap with that may be too wide.", "Without a U, the gap in r²SCAN of a compound with moments on an open d shell can be several times too narrow."]}, "run_times": {"this_property": ["r²SCAN single point with electric field gradients (36 atoms, 90 k-points, spin-polarised): 36 s on 16 vCPUs (AMD EPYC).", "r²SCAN single point (36 atoms, 90 k-points, spin-polarised): 47 s on 16 vCPUs (AMD EPYC).", "Together these used 22 vCPU-minutes."]}}